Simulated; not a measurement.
{"formula": "SrNi(CN)4·5H2O", "space_group": "C2/m", "property": "lattice thermal conductivity", "of": {"temperature_K": 600}, "method": {"name": "the phonons' Boltzmann equation with three-phonon, four-phonon and isotope scattering, and wave-like tunnelling between branches, on forces from r²SCAN+rVV10", "program": "The DFT code, phono3py 4.13 and FourPhonon 1.3, with our own scripts for the force constants", "known_error": "In our tests near 300 K, some in PBEsol, crystals that were too anharmonic for this method or had imaginary modes came out at 0.3 to 4 times the measured value."}, "notes": ["An element's sites are numbered in the order in which the structure lists them.", "Wavevectors q are in the reciprocal axes of the conventional cell.", "The remaining notes are on the crystal's structure and ground state.", "The gap in r²SCAN+rVV10 is typically 20 to 30% too narrow, by our tests."], "caution": "Some of these results are doubtful; see the notes after them.", "structure": {"cell": {"a": 10.313, "b": 15.148, "c": 6.834, "beta": 97.14}, "sites": [["Sr", "4g", 0, 0.3716, 0], ["Ni", "2a", 0, 0, 0], ["Ni", "2c", 0, 0, 0.5], ["C", "4g", 0, 0.1208, 0], ["C", "4h", 0, 0.121, 0.5], ["C", "4i", 0.173, 0, 0.4742], ["C", "4i", 0.1732, 0, 0.9655], ["O", "4i", 0.4934, 0, 0.2514], ["O", "8j", 0.1534, 0.3193, 0.3156], ["O", "8j", 0.188, 0.3232, 0.8021], ["N", "4g", 0, 0.1975, 0], ["N", "4h", 0, 0.1978, 0.5], ["N", "4i", 0.2845, 0, 0.9508], ["N", "4i", 0.2849, 0, 0.4653], ["H", "4i", 0.4165, 0, 0.3229], ["H", "4i", 0.4297, 0, 0.6496], ["H", "8j", 0.1024, 0.2789, 0.3889], ["H", "8j", 0.1902, 0.3619, 0.4124], ["H", "8j", 0.2157, 0.2641, 0.7694], ["H", "8j", 0.2693, 0.3534, 0.8428]], "relaxed_in": "r²SCAN+rVV10", "starting_structure": "a measured one from the Crystallography Open Database"}, "values": {"conductivity_W_per_m_K": null}, "ground_state": {"method": "r²SCAN+rVV10", "program": "dft", "energy_above_hull_meV_per_atom": 178, "magnetic_order": "none"}, "notes_on_the_results": {"notes": ["The conductivity isn't settled, since at 600 K the calculated widths of its phonons are on average 97.9% of their frequencies, counting none as over 100%, and we trust this perturbation theory only up to 8%. Without four-phonon scattering, whose calculated rates are unsure once they are so high, the mean width would be 23.5%. The fitted force constants give no imaginary phonon.", "Much of the heat would pass by tunnelling between modes, which this method overestimates in a crystal of weakly bound layers, chains or molecules. The solution itself came to 3.17 W/(m K), as a mean over directions. That and the figures below may be far off, and count as no values. In our tests, crystals that were too anharmonic mostly came out at 0.4 to 0.9 times their measured conductivities, but CuI at 4 times. The force constants were fitted to the forces in 70 randomly displaced supercells, with Born charges found by perturbation theory with r²SCAN.", "By direction, the solution came to 3.45 W/(m K) along a, 4.19 along b and 1.87 along c. The lowest isn't settled, since much of it is tunnelling between modes, which this method overestimates across weakly bound layers or chains.", "The heat capacity is 2.85 MJ/(m³ K). In displacements as large as classical thermal motion's, the cubic forces are 28% of the harmonic ones. The strongest bonds set that figure, which says little of a loosely held atom. Over all the modes, most of which carry little heat, the phonons' widths are on average 97.9% of their frequencies, and would be 23.5% without four-phonon scattering. Four-phonon collisions make 96% of the scattering of those that carry the heat.", "Half of the heat is carried by phonons below 43 cm⁻¹, and nine tenths below 698, in a spectrum that reaches 3782 and whose widest gap runs from 2219 to 3373. Half is carried by free paths of over 0.01 nm, in modes that hold 0.73% of the heat capacity. Half is carried by phonons that are faster than 1.4 km/s, and half by those that live longer than 0.01 ps. These medians follow whichever modes still carry the heat, so more scattering can raise them.", "By frequency, in steps of 100 cm⁻¹ from zero, the shares of the heat are 64, 15, 3, 1, 1, 2, 5 and 5%, with 5% above 800. By branch, counted from the lowest at each wavevector, the first 6 carry 16, 20, 11, 1, 8 and 2%, and the other 144 together 42%.", "These are the 8 modes with the largest shares of the heat on this mesh of 90 wavevectors, each with its number of equivalent wavevectors, its frequency, speed and lifetime, and their joint share: branch 3 at q = (0, 0, 1/5), ×2, 34 cm⁻¹, 3.1 km/s, 0.02 ps, 10.2%; branch 1 at q = (0, 0, 1/5), ×2, 12 cm⁻¹, 1.6 km/s, 0.06 ps, 6.5%; branch 5 at q = (0, 1/3, 0), ×2, 43 cm⁻¹, 4.7 km/s, 0.01 ps, 5.8%; branch 2 at q = (0, 0, 2/5), ×2, 27 cm⁻¹, 1.3 km/s, 0.11 ps, 5.7%; branch 2 at q = (0, 0, 1/5), ×2, 12 cm⁻¹, 2.6 km/s, 0.02 ps, 5.4%; branch 2 at q = (0, 1/3, 1/5), ×4, 31 cm⁻¹, 2.0 km/s, 0.01 ps, 3.2%; branch 2 at q = (0, 1/3, 2/5), ×4, 39 cm⁻¹, 0.87 km/s, 0.05 ps, 2.6%; branch 1 at q = (0, 1/3, 1/5), ×4, 18 cm⁻¹, 2.0 km/s, 0.01 ps, 2.3%. The modes nearest Γ also stand for the longer waves that the mesh misses, so their shares, and those of the lowest frequencies, depend on the mesh. The four-phonon rates are sampled at random, so the lifetime and share of a mode that is scattered mostly that way can be far off.", "It would be 3% higher without four-phonon scattering, the same with one isotope of each element, and the same by relaxation times. Tunnelling between modes gives 100% of it, or 3.2 W/(m K), which is left out of the shares of the heat above. In grains of 100 nm, whose walls scatter every phonon, it is 3.17 W/(m K), or 100% as much. That includes 3.2 W/(m K) of tunnelling, which was calculated again with the walls' scattering added to the modes' widths. Of the heat in those grains, tunnelling aside, half is carried below 43 cm⁻¹ and nine tenths below 698, and the lowest three branches carry 47%. Tunnelling isn't calculated again for the mean values without four-phonon scattering and with one isotope of each element, but is held at 3.2 W/(m K).", "By the fitted force constants, the lowest optical mode at Γ is 33 cm⁻¹, with 32% of its kinetic energy on N (14% on N2 and 14% on N1), 25% on O (15% on O2) and 23% on Sr; and the lowest mode of the waves that double the cell, at q = (1/2, 1/2, 0), is 12 cm⁻¹, moving the atoms mostly along c, with 37% of its kinetic energy on Sr, 28% on O (12% on O2) and 24% on N. Under 40 cm⁻¹ the fit can be off by tens of cm⁻¹, and can hide a weak instability. A mode can be low because its atoms are heavy, so these shares needn't show which atom is held most loosely.", "At 600 K its phonons are strongly damped. Heat then also shifts their frequencies, which is left out, and can change the value by a third or more. The widths and the four-phonon share may be too high, and the conductivity too low, since the crystal has stiff bonds, with phonons up to 3782 cm⁻¹, and where such bonds swing, as in a molecular ion, this method can overstate four-phonon scattering. Hydrogen's zero-point motion is large, and its effect on the force constants is left out. In our test, r²SCAN gave LiH 1.5 times its measured conductivity, and NaH 3 times a pressed pellet's.", "In its harmonic spectrum, by frozen waves, a mode at Γ or on the zone's boundary is too soft, beside the calculation's noise, to be sure of its frequency or that it's real.", "The remaining notes are on the crystal's structure and ground state.", "Its volume ends 5% smaller than in the measured structure from which it began. The calculation leaves out thermal and zero-point expansion."]}, "run_times": {"this_property": ["Drawing of randomly displaced supercells: 9 s on 4 vCPUs (Intel Xeon).", "r²SCAN+rVV10 single point, 74 runs: from 9 s (200 atoms, 2 k-points) to 55 s (250 atoms, 4 k-points) on 16 vCPUs, summing to 28 min.", "r²SCAN DFPT permittivity and Born charges with their ground state (50 atoms, 30 k-points, further k-points of its own for the field's response): 4.2 min on 16 vCPUs (Intel Xeon).", "phono3py and FourPhonon, phonon Boltzmann transport with three-phonon scattering and randomly sampled four-phonon processes, after a fit of force constants to given forces (50 atoms, 90 three-phonon q-points): 25 min on 16 vCPUs (AMD EPYC).", "Together these used 15 vCPU-hours."]}}